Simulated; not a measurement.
{"formula": "Lu5GaS9", "space_group": "P-1", "property": "electric field gradients and quadrupole couplings", "method": {"name": "r²SCAN", "program": "dft", "known_error": "In our tests on 74 crystals, 83 quadrupole couplings of various elements lay typically 10% from the measured ones, and within 25% four times in five, though small ones can be far off."}, "notes": ["The gradients are for atoms at rest. Vzz is the tensor's principal value of largest size. A coupling is the size of eQVzz/h, for the isotope's tabulated quadrupole moment Q (Stone, IAEA, INDC(NDS)-0833, 2021). A site's number counts its element's sites in the structure's order.", "Spin–orbit coupling is left out, which can move the gradients at and beside Lu. In our tests it moved some heavy elements' by next to nothing, and Bi's in Bi₂Se₃ by over half.", "The remaining notes are on the crystal's structure and ground state.", "The gap in r²SCAN is typically 20 to 30% too narrow, by our tests."], "caution": "Some of these results are doubtful; see the notes after them.", "values": {"sites": {"Lu1": {"Vzz_1e21_V_per_m2": 7.47, "asymmetry": 0.96, "isotope": "175Lu", "quadrupole_coupling_size_MHz": 630, "highest_NQR_line_MHz": 122}, "Lu2": {"Vzz_1e21_V_per_m2": 8.49, "asymmetry": 0.21, "isotope": "175Lu", "quadrupole_coupling_size_MHz": 716, "highest_NQR_line_MHz": 153}, "Lu3": {"Vzz_1e21_V_per_m2": 6.26, "asymmetry": 0.78, "isotope": "175Lu", "quadrupole_coupling_size_MHz": 529, "highest_NQR_line_MHz": 106}, "Lu4": {"Vzz_1e21_V_per_m2": -6.5, "asymmetry": 0.52, "isotope": "175Lu", "quadrupole_coupling_size_MHz": 549, "highest_NQR_line_MHz": 114}, "Lu5": {"Vzz_1e21_V_per_m2": -5.15, "asymmetry": 0.48, "isotope": "175Lu", "quadrupole_coupling_size_MHz": 434, "highest_NQR_line_MHz": 90.9}, "Ga": {"Vzz_1e21_V_per_m2": -3.07, "asymmetry": 0.25, "Vzz_axis": "at 18° to its shortest bond (to S)", "isotope": "69Ga", "quadrupole_coupling_size_MHz": 12.7, "highest_NQR_line_MHz": 6.41}, "S1": {"Vzz_1e21_V_per_m2": -0.89, "asymmetry": 0.67, "isotope": "33S", "quadrupole_coupling_size_MHz": 1.5, "highest_NQR_line_MHz": 0.802}, "S2": {"Vzz_1e21_V_per_m2": 1.63, "asymmetry": 0.44, "isotope": "33S", "quadrupole_coupling_size_MHz": 2.73, "highest_NQR_line_MHz": 1.41}, "S3": {"Vzz_1e21_V_per_m2": 1.59, "asymmetry": 0.46, "isotope": "33S", "quadrupole_coupling_size_MHz": 2.66, "highest_NQR_line_MHz": 1.38}, "S4": {"Vzz_1e21_V_per_m2": 10.2, "asymmetry": 0.2, "isotope": "33S", "quadrupole_coupling_size_MHz": 17.1, "highest_NQR_line_MHz": 8.61}, "S5": {"Vzz_1e21_V_per_m2": -1.47, "asymmetry": 0.8, "isotope": "33S", "quadrupole_coupling_size_MHz": 2.47, "highest_NQR_line_MHz": 1.36}, "S6": {"Vzz_1e21_V_per_m2": -10.7, "asymmetry": 0.43, "isotope": "33S", "quadrupole_coupling_size_MHz": 18.0, "highest_NQR_line_MHz": 9.29}, "S7": {"Vzz_1e21_V_per_m2": 8.32, "asymmetry": 0.12, "isotope": "33S", "quadrupole_coupling_size_MHz": 14.0, "highest_NQR_line_MHz": 7.0}, "S8": {"Vzz_1e21_V_per_m2": 1.1, "asymmetry": 0.69, "isotope": "33S", "quadrupole_coupling_size_MHz": 1.85, "highest_NQR_line_MHz": 0.998}, "S9": {"Vzz_1e21_V_per_m2": 0.72, "asymmetry": 0.22, "isotope": "33S", "quadrupole_coupling_size_MHz": 1.22, "highest_NQR_line_MHz": 0.612}}}, "structure": {"cell": {"a": 7.745, "b": 10.045, "c": 10.147, "alpha": 106.29, "beta": 100.27, "gamma": 101.86}, "sites": [["Lu", "2i", 0.0358, 0.1891, 0.4565], ["Lu", "2i", 0.1375, 0.8537, 0.2227], ["Lu", "2i", 0.2486, 0.4896, 0.0101], ["Lu", "2i", 0.3097, 0.8218, 0.8782], ["Lu", "2i", 0.361, 0.1575, 0.7668], ["Ga", "2i", 0.3772, 0.5978, 0.4747], ["S", "2i", 0.0484, 0.6678, 0.9572], ["S", "2i", 0.0869, 0.9819, 0.8147], ["S", "2i", 0.1396, 0.3217, 0.7359], ["S", "2i", 0.1884, 0.6634, 0.6097], ["S", "2i", 0.2324, 0.0038, 0.4942], ["S", "2i", 0.3258, 0.3508, 0.3996], ["S", "2i", 0.3493, 0.6766, 0.2794], ["S", "2i", 0.418, 0.9923, 0.1545], ["S", "2i", 0.4801, 0.3338, 0.0393]], "relaxed_in": "r²SCAN", "starting_structure": "a measured one from the Crystallography Open Database"}, "ground_state": {"method": "r²SCAN", "program": "dft", "energy_above_hull_meV_per_atom": 0, "magnetic_order": "none"}, "notes_on_the_results": {"notes": ["By Löwdin's projections, Ga's p orbital along the axis of Vzz holds 0.55 electrons, and the two across it 0.53 each on average. These counts move charge from anions to cations, so they compare only between sites with like neighbours, and to about 0.03 electron. In our tests an imbalance of under 0.2 electron followed the gradient poorly.", "Where the asymmetry is near 1, Vzz's sign and axis say little."]}, "run_times": {"this_property": ["r²SCAN single point with electric field gradients (30 atoms, 60 k-points): 49 s on 16 vCPUs (AMD EPYC).", "r²SCAN single point (30 atoms, 60 k-points): 58 s on 16 vCPUs (AMD EPYC).", "Together these used 29 vCPU-minutes."]}}